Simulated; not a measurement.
{"formula": "PbCoOsO6", "space_group": "P312", "property": "Mössbauer parameters", "of": {"nucleus": "189Os"}, "method": {"name": "r²SCAN", "program": "dft", "known_error": "These runs use the DFT code's usual PAW data, as the ground state did."}, "notes": ["The parameters are for atoms at rest. Velocities are for the γ ray of 36.2 keV. They are calculated without the U, on the structure and in the magnetic order that r²SCAN+U gave. The coupling is eQVzz, for the ground level's tabulated quadrupole moment Q of +860 mb (Stone, IAEA, INDC(NDS)-0833, 2021).", "The hyperfine field rests on the calculated magnetic order, leaves out its orbital and dipolar parts, which can be as large, and isn't given as a value. It has hardly been tested at this nucleus, and may be several times off.", "The isomer shift is against a source of ¹⁸⁹Ir, from the density at the nucleus by a straight line that is fitted to the measured shifts of 5 sites. So few sites, none of them in an alloy, make the known error itself unsure, and three of them are complex ions, which we calculated in salts of our own choice. We haven't compared this nucleus's calculated couplings with measured ones.", "Spin–orbit coupling is left out, which can move the gradients at and beside Pb and Os. In our tests it moved some heavy elements' by next to nothing, and Bi's in Bi₂Se₃ by over half.", "The gradients are those of the magnetic state, whose order, uneven filling of the orbitals or slight distortion can give a site a gradient or an asymmetry that the structure's symmetry forbids.", "The gradient at Os depends on how its open d shell is filled, which spin–orbit coupling, left out here, can change. In our tests on four salts of Fe with nearly degenerate d orbitals, the splittings were mostly 1.6 to 3 times too large.", "The remaining notes are on the crystal's structure and ground state.", "The ground state's two gaps alone don't show whether spin–orbit coupling has inverted the bands.", "With spin–orbit coupling a gap in r²SCAN+U is usually too narrow, unless the bands are inverted, so it needn't be nearer the real one than the gap without.", "The magnetic orders were compared without spin–orbit coupling, which is strong on Os, and can change which is lowest.", "r²SCAN+U can choose the wrong magnetic order, or give one to a crystal that really has none."], "caution": "The crystal's structure or ground state is in some doubt; see the notes after the results.", "structure": {"cell": {"a": 5.066, "c": 5.149}, "sites": [["Pb", "1a", 0, 0, 0], ["Co", "1d", "1/3", "2/3", 0.5], ["Os", "1f", "2/3", "1/3", 0.5], ["O", "6l", 0.0003, 0.3871, 0.7032]], "relaxed_in": "r²SCAN+U (U = 2.3 eV on Co)", "starting_structure": "a calculated one from the Alexandria database"}, "values": {"sites": {"Os": {"isomer_shift_mm_per_s": -1.44, "quadrupole_coupling_mm_per_s": -10.16, "Vzz_1e21_V_per_m2": -14.3, "asymmetry": 0, "Vzz_axis": "along c", "contact_hyperfine_field_T": null}}}, "ground_state": {"method": "r²SCAN+U", "program": "dft", "energy_above_hull_meV_per_atom": 31, "magnetic_order": "antiferromagnetic"}, "notes_on_the_results": {"notes": ["At Os the calculation gives a contact hyperfine field of size 34.0 T.", "By Löwdin's projections in the DFT code, Os's d orbitals hold 5.55 electrons, and dxy + dx²−y² − (dxz + dyz)/2 − dz² is −0.18, with z along the axis of Vzz. These counts move charge from anions to cations, so they compare only between sites with like neighbours, and to about 0.03 electron. A positive imbalance makes Vzz more positive, but uneven p orbitals, which aren't counted, often outweigh it.", "The remaining notes are on the crystal's structure and ground state.", "The crystal has moments on Os, which has no U, and in our tests on such compounds so narrow a gap in r²SCAN+U was typically a seventh of HSE06's."]}, "run_times": {"this_property": ["r²SCAN single point with electric field gradients (18 atoms, 256 k-points, spin-polarised): 2.4 min on 4 vCPUs (Intel Xeon).", "r²SCAN single point (18 atoms, 48 k-points, spin-polarised): 35 s on 4 vCPUs (Intel Xeon).", "r²SCAN single point, 2 runs (18 atoms, 256 k-points, spin-polarised): 34 to 39 s each on 16 vCPUs.", "Together these used 31 vCPU-minutes."]}}